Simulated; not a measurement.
{"formula": "CsPtSn2", "space_group": "Cmcm", "property": "electric field gradients and quadrupole couplings", "method": {"name": "r²SCAN", "program": "dft", "known_error": "These runs use's own PAW data, which differ from the ground state's."}, "notes": ["The gradients are for atoms at rest. Vzz is the tensor's principal value of largest size. A coupling is the size of eQVzz/h, for the isotope's tabulated quadrupole moment Q (Stone, IAEA, INDC(NDS)-0833, 2021).", "Spin–orbit coupling is left out, which can move the gradients at and beside Pt and Sn. In our tests it moved some heavy elements' by next to nothing, and Bi's in Bi₂Se₃ by over half.", "We haven't compared a gradient at Pt with measurement, so the known error doesn't cover it."], "caution": "Some of these results are doubtful; see the notes after them.", "structure": {"cell": {"a": 4.394, "b": 14.678, "c": 7.796}, "sites": [["Cs", "4c", 0, 0.0374, 0.25], ["Pt", "4c", 0, 0.7723, 0.25], ["Sn", "8f", 0, 0.3214, 0.0527]], "relaxed_in": "r²SCAN", "starting_structure": "a calculated one from the Alexandria database"}, "values": {"sites": {"Cs": {"Vzz_1e21_V_per_m2": -7.91, "asymmetry": 0.79, "isotope": "133Cs", "quadrupole_coupling_size_MHz": 0.656, "highest_NQR_line_MHz": 0.131}, "Pt": {"Vzz_1e21_V_per_m2": 15.8, "asymmetry": 0.08, "Vzz_axis": "along b"}, "Sn": {"Vzz_1e21_V_per_m2": -2.02, "asymmetry": 0.52}}}, "ground_state": {"method": "r²SCAN", "program": "dft", "energy_above_hull_meV_per_atom": 30, "magnetic_order": "none"}, "notes_on_the_results": {"notes": ["By Löwdin's projections in the DFT code, Pt's d orbitals hold 9.10 electrons, and dxy + dx²−y² − (dxz + dyz)/2 − dz² is −0.18, with z along the axis of Vzz. These counts move charge from anions to cations, so they compare only between sites with like neighbours, and to about 0.03 electron. A positive imbalance makes Vzz more positive, but uneven p orbitals, which aren't counted, often outweigh it.", "The gradient at Pt is what is left of large parts that cancel.", "At Cs and Sn, a coarser mesh of k-points may change the gradient by up to a quarter, or by 0.04 × 10²¹ V/m² where it is small."]}, "run_times": {"this_property": ["r²SCAN single point with electric field gradients (8 atoms, 1,800 k-points): 2.3 min on 4 vCPUs (Intel Xeon).", "r²SCAN single point with electric field gradients on a coarser k-mesh as a check (8 atoms, 750 k-points): 95 s on 4 vCPUs (Intel Xeon).", "r²SCAN single point (8 atoms, 400 k-points): 56 s on 4 vCPUs (Intel Xeon).", "Together these used 19 vCPU-minutes."]}}